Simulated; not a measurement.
{"material": "Yb on AlAs(001)", "family": "semiconductors under one contact", "design": {"semiconductor": "AlAs", "face": "(001)", "contact": "Yb"}, "name": "Yb on AlAs(001)", "semiconductor": "AlAs", "semiconductor_face": "(001)", "contact": "Yb", "contact_structure": "fcc", "contact_space_group": "Fm-3m", "spin": "none, so any magnetic order is left out", "terminating_element": null, "segregated_element": null, "method": "Periodic cells of alternating semiconductor and contact, each with two interfaces and its own orientation of the contact, which takes the strain. The learned potential PET-MAD chose each cell's endings and arrangement. Our DFT code then relaxed all but the semiconductor's middle in r²SCAN (PAW, 480 eV). A barrier joins r²SCAN's Fermi level to the bulk's HSE06 band edges through the electrostatic potential in that middle, with spin–orbit coupling in the valence edge. It and the interface energy are means of the cell's two interfaces. The interface energy is against the bulk semiconductor and the strained contact, whose strain energy is r²SCAN's, at the chemical potentials given, which are in the middle of any range that is left free, and against the pure element for any added atoms. What any stress in that crystal adds to their difference is taken out. The comparison with measurements doesn't test that strain energy. The interface energy with no reservoir has each cell at the potentials that favour it least, of those that the two crystals allow. A relaxation has settled once its forces are under 0.12 eV/Å and the next step promises under 0.03 eV, or once they are under 0.35 eV/Å and two steps have gained under 0.03 eV.", "check_against_measurements": {"summary": "The calculated electron barriers were compared with 84 published values, for cleanly laid metals and a few silicides on 16 semiconductors, and their difference between two semiconductors under one contact was 0.42 eV off (root mean square), or 0.38 eV without two partly finished cases. Diamond, SiC, GaN and ZnO were then set aside, as their barriers had been 0.6 to 1.2 eV off in separate checks of changing the contact, and on the other eleven it was 0.30 eV off, against 0.58 eV for predicting none, with barriers that were 0.16 eV too low on average, and nearly 0.4 eV on ZnS, ZnTe and CdTe. The difference between two contacts on one III–V crystal was worse than predicting none, and so was that between two nitrides or other such compounds on Si or Ge. On Ge, counting a later comparison, six of the seven contacts that were calculated under 0.35 eV measure 0.49 to 0.60. The ordered alloys, InAs, GaSb, AlSb, AlP, BP, BAs, BeTe, CdSe, the polar faces of CdS, compound contacts on any of these but Si and Ge, hole barriers, interface energies and the effect of changing the face are unchecked.", "properties": {"electron barrier": {"bar": "missed, with an error in a change of 0.42 eV, against a bar of 0.40 and 1.50 for predicting no change, once two partly finished cases are counted", "least_change_taken_as_resolved": "0.45 eV"}}, "failed": {"a barrier's change between two contacts on one III–V crystal": "an error in a change of 0.22 eV, against a bar of 0.40 and 0.17 for predicting no change", "a barrier's change between two nitrides or other such compounds on Si or Ge": "an error in a change of 0.36 eV, against a bar of 0.40 and 0.26 for predicting no change"}}, "notes": ["arsenic's chemical potential is against its layers as r²SCAN relaxed them, which lie much further apart than in grey arsenic", "every interface is clean and at 0 K; the search lets the outer 3 to 4 Å of each crystal mix, which for a reactive metal can take up most or all of the contact, as that may be only 11 Å thick", "the search is short and can miss the lowest arrangement, and the barriers have no image lowering or band bending", "the k-mesh is shifted to leave out the zone's centre, so states at a band's very edge aren't sampled; a negative barrier means that the Fermi level lies in the band, and its size is rough", "VASP supplied the band edges' small steps from the k-mesh to the true extrema, and the spin–orbit shift"], "caution": "Some of these results are doubtful; see the notes after them.", "electron_barrier_eV": 0.07, "hole_barrier_eV": 1.93, "hse06_band_gap_eV": 1.99, "interface_energy_J_per_m2": -1.61, "interface_energy_with_no_reservoir_J_per_m2": -1.14, "values_are": "means over the cells", "cells_without_a_result": 0, "barrier_standard_error_eV": 0.1, "barrier_standard_error_is": "from the 0.14 eV by which such a contact's cells usually scatter", "chemical_potentials_against_the_elements_eV": {"Al": -0.63, "As": -0.63, "Yb": 0.0}, "cells": [{"contact_face": "(311)", "contact_strains_percent": [2.9, -6.9], "area_angstrom2": 64.4, "formula": "Al32As38Yb24", "electron_barrier_eV": 0.09, "hole_barrier_eV": 1.9, "interface_energy_J_per_m2": -1.8, "k_mesh": [4, 4, 1], "largest_force_eV_per_angstrom": 0.05, "relaxation_settled": true, "thickest_mixed_layer_angstrom": 2.7, "contact_atoms": 24, "contact_atoms_over_3.6_angstrom_from_the_semiconductors": 6, "structure_from_the_learned_potential": {"lattice_angstrom": [[8.028, 0.0, 0.0], [0.0, 8.028, 0.0], [1.992, 1.976, 39.514]], "species": ["As", "Yb", "Yb", "Yb", "Yb", "Yb", "Yb", "Yb", "As", "As", "As", "As", "Al", "Al", "Al", "Al", "As", "As", "As", "As", "Al", "Al", "Al", "Al", "As", "As", "As", "As", "Al", "Al", "Al", "Al", "As", "As", "As", "As", "Al", "Al", "Al", "Al", "As", "As", "As", "As", "Al", "Al", "Al", "Al", "As", "As", "As", "As", "Al", "Al", "Al", "Al", "As", "As", "As", "As", "Al", "Al", "Al", "Al", "As", "As", "As", "As", "Al", "Al", "Al", "Al", "As", "As", "As", "As", "Yb", "Yb", "Yb", "Yb", "Yb", "As", "Yb", "Yb", "Yb", "Yb", "Yb", "Yb", "Yb", "Yb", "Yb", "Yb", "Yb", "Yb"], "cartesian_positions_angstrom": [[2.003, 4.021, -15.345], [4.097, 1.932, -15.424], [7.939, 6.106, -15.426], [4.088, 6.111, -15.413], [2.005, 4.014, -12.446], [6.017, 4.012, -12.602], [2.005, -0.0, -12.618], [6.019, -0.0, -12.596], [-0.002, 6.027, -11.525], [4.011, 6.026, -11.524], [4.011, 2.0, -11.525], [-0.0, 2.001, -11.523], [6.019, 6.02, -9.945], [2.007, 6.044, -9.934], [2.008, 1.982, -9.933], [6.02, 2.007, -9.945], [6.022, 8.027, -8.537], [2.006, 8.026, -8.51], [6.021, 4.013, -8.539], [2.007, 4.012, -8.55], [8.018, 8.026, -7.088], [4.023, 8.028, -7.089], [8.029, 4.014, -7.105], [4.012, 4.013, -7.106], [4.014, 6.016, -5.694], [4.014, 2.011, -5.693], [8.027, 6.016, -5.693], [8.027, 2.011, -5.694], [6.021, 2.007, -4.257], [6.021, 6.021, -4.257], [2.007, 2.007, -4.257], [2.007, 6.021, -4.257], [6.021, 4.014, -2.838], [6.021, 0.0, -2.838], [2.007, 4.014, -2.838], [2.007, 0.0, -2.838], [0.0, 0.0, -1.419], [0.0, 4.014, -1.419], [4.014, 0.0, -1.419], [4.014, 4.014, -1.419], [0.0, 2.007, 0.0], [0.0, 6.021, 0.0], [4.014, 2.007, 0.0], [4.014, 6.021, 0.0], [2.007, 6.021, 1.419], [2.007, 2.007, 1.419], [6.021, 6.021, 1.419], [6.021, 2.007, 1.419], [2.007, 0.0, 2.838], [2.007, 4.014, 2.838], [6.021, 0.0, 2.838], [6.021, 4.014, 2.838], [4.014, 4.014, 4.257], [4.014, 0.0, 4.257], [8.028, 4.014, 4.257], [8.028, 0.0, 4.257], [4.012, 6.019, 5.694], [4.008, 2.006, 5.692], [8.028, 6.019, 5.694], [8.032, 2.006, 5.693], [6.019, 6.012, 7.092], [2.006, 6.023, 7.104], [6.019, 2.016, 7.087], [2.007, 2.005, 7.104], [2.008, 8.026, 8.55], [6.021, 4.011, 8.537], [6.021, 8.029, 8.51], [2.008, 4.014, 8.54], [-0.022, 8.034, 9.93], [8.029, 4.016, 9.942], [4.039, 0.005, 9.932], [4.016, 4.019, 9.945], [8.021, 2.01, 11.521], [-0.009, 6.026, 11.517], [4.016, 2.009, 11.522], [4.017, 6.027, 11.52], [6.023, -0.001, 12.612], [2.004, 0.0, 12.443], [2.007, 4.017, 12.599], [6.022, 4.013, 12.597], [4.077, 5.916, 15.434], [2.0, -0.007, 15.34], [-0.101, 5.942, 15.424], [4.097, 2.07, 15.412], [7.952, 10.124, 15.433], [1.998, 3.977, 18.319], [5.986, 8.026, 18.31], [6.009, 4.01, 18.346], [1.978, 7.999, 18.367], [3.989, 6.01, 21.159], [8.012, 1.979, 21.174], [9.933, 3.903, 24.11], [3.995, 1.994, 21.208], [8.001, 5.996, 21.199]]}, "structure_relaxed_in_r2scan": {"lattice_angstrom": [[8.028, 0.0, 0.0], [0.0, 8.028, 0.0], [1.989, 1.983, 37.24]], "species": ["As", "Yb", "Yb", "Yb", "Yb", "Yb", "Yb", "Yb", "As", "As", "As", "As", "Al", "Al", "Al", "Al", "As", "As", "As", "As", "Al", "Al", "Al", "Al", "As", "As", "As", "As", "Al", "Al", "Al", "Al", "As", "As", "As", "As", "Al", "Al", "Al", "Al", "As", "As", "As", "As", "Al", "Al", "Al", "Al", "As", "As", "As", "As", "Al", "Al", "Al", "Al", "As", "As", "As", "As", "Al", "Al", "Al", "Al", "As", "As", "As", "As", "Al", "Al", "Al", "Al", "As", "As", "As", "As", "Yb", "Yb", "Yb", "Yb", "Yb", "As", "Yb", "Yb", "Yb", "Yb", "Yb", "Yb", "Yb", "Yb", "Yb", "Yb", "Yb", "Yb"], "cartesian_positions_angstrom": [[1.992, 4.04, -14.684], [4.036, 2.025, -14.912], [7.99, 6.051, -14.969], [4.051, 6.031, -14.949], [2.006, 4.019, -11.985], [6.026, 4.023, -12.445], [2.013, -0.012, -12.568], [6.016, -0.003, -12.579], [-0.012, 6.063, -11.554], [4.028, 6.059, -11.553], [4.027, 1.97, -11.57], [-0.011, 1.966, -11.572], [6.023, 6.056, -9.982], [2.006, 6.111, -9.929], [2.008, 1.916, -9.94], [6.022, 1.974, -9.994], [6.021, 8.031, -8.528], [2.008, 8.03, -8.453], [6.022, 4.012, -8.593], [2.007, 4.011, -8.596], [8.002, 8.029, -7.076], [4.041, 8.029, -7.075], [8.024, 4.013, -7.156], [4.018, 4.013, -7.157], [4.016, 6.002, -5.689], [4.016, 2.026, -5.688], [8.026, 6.002, -5.689], [8.026, 2.025, -5.687], [6.021, 2.007, -4.257], [6.021, 6.021, -4.257], [2.007, 2.007, -4.257], [2.007, 6.021, -4.257], [6.021, 4.014, -2.838], [6.021, 0.0, -2.838], [2.007, 4.014, -2.838], [2.007, 0.0, -2.838], [0.0, 0.0, -1.419], [0.0, 4.014, -1.419], [4.014, 0.0, -1.419], [4.014, 4.014, -1.419], [0.0, 2.007, 0.0], [0.0, 6.021, 0.0], [4.014, 2.007, 0.0], [4.014, 6.021, 0.0], [2.007, 6.021, 1.419], [2.007, 2.007, 1.419], [6.021, 6.021, 1.419], [6.021, 2.007, 1.419], [2.007, 0.0, 2.838], [2.007, 4.014, 2.838], [6.021, 0.0, 2.838], [6.021, 4.014, 2.838], [4.014, 4.014, 4.257], [4.014, 0.0, 4.257], [8.028, 4.014, 4.257], [8.028, 0.0, 4.257], [3.999, 6.019, 5.701], [3.998, 2.008, 5.7], [8.04, 6.019, 5.7], [8.04, 2.008, 5.698], [6.02, 5.998, 7.11], [2.004, 6.018, 7.171], [6.02, 2.028, 7.107], [2.004, 2.009, 7.169], [2.001, 8.028, 8.622], [6.02, 4.011, 8.568], [6.02, 8.029, 8.507], [2.001, 4.012, 8.614], [-0.078, 8.029, 9.992], [8.0, 4.011, 10.035], [4.083, 0.001, 9.982], [4.034, 4.011, 10.025], [7.99, 2.017, 11.618], [-0.04, 6.01, 11.607], [4.041, 2.018, 11.603], [4.044, 6.008, 11.591], [6.004, -0.01, 12.64], [2.006, -0.006, 12.148], [2.008, 4.026, 12.564], [6.01, 4.016, 12.657], [4.046, 5.976, 15.227], [2.018, -0.028, 14.878], [-0.035, 5.986, 15.167], [4.029, 2.028, 15.156], [8.012, 10.04, 15.12], [1.969, 3.963, 17.61], [6.043, 8.056, 17.608], [6.048, 3.956, 17.601], [1.968, 8.06, 17.723], [4.032, 5.98, 19.754], [7.994, 2.025, 19.981], [9.99, 3.986, 22.352], [4.016, 2.02, 19.98], [8.008, 5.981, 19.928]]}}, {"contact_face": "(100)", "contact_strains_percent": [-2.4, -2.4], "area_angstrom2": 64.4, "formula": "Al32As38Yb21", "electron_barrier_eV": 0.04, "hole_barrier_eV": 1.95, "interface_energy_J_per_m2": -1.42, "rough_electron_barriers_at_the_semiconductors_upper_and_lower_faces_from_the_field_in_its_middle_eV": [0.14, -0.06], "k_mesh": [4, 4, 1], "largest_force_eV_per_angstrom": 0.067, "relaxation_settled": true, "thickest_mixed_layer_angstrom": 3.4, "contact_atoms": 21, "contact_atoms_over_3.6_angstrom_from_the_semiconductors": 1, "structure_from_the_learned_potential": {"lattice_angstrom": [[8.028, 0.0, 0.0], [0.0, 8.028, 0.0], [5.899, 2.146, 37.89]], "species": ["As", "Yb", "Yb", "Yb", "Yb", "Yb", "Yb", "Yb", "Yb", "As", "As", "As", "As", "Al", "Al", "Al", "Al", "As", "As", "As", "As", "Al", "Al", "Al", "Al", "As", "As", "As", "As", "Al", "Al", "Al", "Al", "As", "As", "As", "As", "Al", "Al", "Al", "Al", "As", "As", "As", "As", "Al", "Al", "Al", "Al", "As", "As", "As", "As", "Al", "Al", "Al", "Al", "As", "As", "As", "As", "Al", "Al", "Al", "Al", "As", "As", "As", "As", "Al", "Al", "Al", "Al", "As", "As", "As", "As", "Yb", "Yb", "Yb", "Yb", "As", "Yb", "Yb", "Yb", "Yb", "Yb", "Yb", "Yb", "Yb", "Yb"], "cartesian_positions_angstrom": [[5.988, 8.045, -15.513], [3.885, 2.059, -15.112], [0.083, 2.095, -15.34], [3.938, 5.863, -15.734], [8.119, 5.962, -15.214], [6.01, 8.008, -12.537], [2.016, 4.05, -12.56], [2.018, 7.996, -12.569], [6.004, 4.038, -12.585], [8.017, 6.027, -11.52], [8.021, 2.002, -11.561], [4.021, 6.027, -11.474], [4.018, 2.003, -11.558], [2.009, 6.027, -9.921], [1.994, 2.003, -9.963], [6.018, 6.016, -9.918], [6.032, 2.012, -9.957], [6.024, 4.004, -8.531], [2.003, 8.039, -8.533], [2.003, 4.004, -8.542], [6.024, 8.037, -8.538], [4.011, 4.01, -7.1], [8.03, 4.01, -7.095], [4.016, 0.006, -7.1], [-0.002, 0.006, -7.095], [4.013, 6.021, -5.7], [4.013, 2.007, -5.692], [8.028, 6.021, -5.697], [8.028, 2.007, -5.689], [6.021, 2.007, -4.257], [6.021, 6.021, -4.257], [2.007, 2.007, -4.257], [2.007, 6.021, -4.257], [6.021, 4.014, -2.838], [6.021, 0.0, -2.838], [2.007, 4.014, -2.838], [2.007, 0.0, -2.838], [0.0, 0.0, -1.419], [0.0, 4.014, -1.419], [4.014, 0.0, -1.419], [4.014, 4.014, -1.419], [0.0, 2.007, 0.0], [0.0, 6.021, 0.0], [4.014, 2.007, 0.0], [4.014, 6.021, 0.0], [2.007, 6.021, 1.419], [2.007, 2.007, 1.419], [6.021, 6.021, 1.419], [6.021, 2.007, 1.419], [2.007, 0.0, 2.838], [2.007, 4.014, 2.838], [6.021, 0.0, 2.838], [6.021, 4.014, 2.838], [4.014, 4.014, 4.257], [4.014, 0.0, 4.257], [8.028, 4.014, 4.257], [8.028, 0.0, 4.257], [4.005, 6.02, 5.691], [4.005, 2.007, 5.693], [8.036, 6.021, 5.69], [8.038, 2.007, 5.691], [2.007, 6.013, 7.119], [2.007, 2.013, 7.121], [6.02, 6.012, 7.078], [6.022, 2.015, 7.079], [2.008, 8.026, 8.559], [6.026, 4.014, 8.51], [2.008, 4.013, 8.57], [6.024, 8.026, 8.494], [-0.028, 4.016, 9.954], [-0.034, 8.031, 9.933], [4.049, 4.015, 9.947], [4.053, 8.031, 9.927], [-0.022, 2.01, 11.524], [-0.024, 6.013, 11.522], [4.04, 2.018, 11.514], [4.036, 6.02, 11.51], [6.017, 8.029, 12.626], [2.015, 4.008, 12.568], [6.021, 4.017, 12.772], [2.01, -0.004, 12.415], [10.047, 0.017, 15.267], [4.563, 6.425, 15.838], [7.497, 1.649, 15.793], [8.438, 5.491, 15.773], [3.619, 2.571, 15.815], [6.993, 6.448, 19.366], [3.528, 5.099, 19.547], [8.394, 2.981, 19.452], [4.937, 1.659, 19.448], [1.987, 0.01, 18.181]]}, "structure_relaxed_in_r2scan": {"lattice_angstrom": [[8.028, 0.0, 0.0], [0.0, 8.028, 0.0], [4.906, 2.38, 36.013]], "species": ["As", "Yb", "Yb", "Yb", "Yb", "Yb", "Yb", "Yb", "Yb", "As", "As", "As", "As", "Al", "Al", "Al", "Al", "As", "As", "As", "As", "Al", "Al", "Al", "Al", "As", "As", "As", "As", "Al", "Al", "Al", "Al", "As", "As", "As", "As", "Al", "Al", "Al", "Al", "As", "As", "As", "As", "Al", "Al", "Al", "Al", "As", "As", "As", "As", "Al", "Al", "Al", "Al", "As", "As", "As", "As", "Al", "Al", "Al", "Al", "As", "As", "As", "As", "Al", "Al", "Al", "Al", "As", "As", "As", "As", "Yb", "Yb", "Yb", "Yb", "As", "Yb", "Yb", "Yb", "Yb", "Yb", "Yb", "Yb", "Yb", "Yb"], "cartesian_positions_angstrom": [[6.003, 8.064, -15.525], [4.239, 2.481, -14.688], [0.399, 1.812, -14.778], [3.684, 6.192, -14.831], [7.545, 5.501, -14.871], [6.004, 8.037, -12.537], [1.965, 4.035, -12.404], [2.011, 8.021, -12.369], [6.012, 4.011, -12.175], [7.982, 6.052, -11.581], [8.033, 1.972, -11.577], [3.997, 6.047, -11.582], [4.024, 1.995, -11.567], [1.985, 6.045, -9.969], [2.003, 1.992, -9.967], [6.004, 6.09, -9.957], [6.022, 1.948, -9.95], [6.016, 4.021, -8.599], [2.004, 8.031, -8.53], [1.999, 4.018, -8.58], [6.016, 8.031, -8.492], [4.015, 4.016, -7.15], [8.016, 4.02, -7.148], [3.999, 0.0, -7.089], [0.008, 0.004, -7.091], [4.012, 6.008, -5.692], [4.011, 2.022, -5.693], [8.028, 6.012, -5.692], [8.026, 2.024, -5.692], [6.021, 2.007, -4.257], [6.021, 6.021, -4.257], [2.007, 2.007, -4.257], [2.007, 6.021, -4.257], [6.021, 4.014, -2.838], [6.021, 0.0, -2.838], [2.007, 4.014, -2.838], [2.007, 0.0, -2.838], [0.0, 0.0, -1.419], [0.0, 4.014, -1.419], [4.014, 0.0, -1.419], [4.014, 4.014, -1.419], [0.0, 2.007, 0.0], [0.0, 6.021, 0.0], [4.014, 2.007, 0.0], [4.014, 6.021, 0.0], [2.007, 6.021, 1.419], [2.007, 2.007, 1.419], [6.021, 6.021, 1.419], [6.021, 2.007, 1.419], [2.007, 0.0, 2.838], [2.007, 4.014, 2.838], [6.021, 0.0, 2.838], [6.021, 4.014, 2.838], [4.014, 4.014, 4.257], [4.014, 0.0, 4.257], [8.028, 4.014, 4.257], [8.028, 0.0, 4.257], [4.007, 6.019, 5.692], [4.009, 2.008, 5.689], [8.04, 6.02, 5.694], [8.043, 2.009, 5.69], [2.011, 6.013, 7.151], [2.014, 2.018, 7.146], [6.023, 6.016, 7.108], [6.027, 2.013, 7.101], [2.016, 8.033, 8.574], [6.028, 4.01, 8.534], [2.018, 4.013, 8.598], [6.028, 8.033, 8.521], [-0.029, 4.007, 9.991], [-0.02, 8.029, 9.962], [4.063, 4.02, 10.0], [4.051, 8.039, 9.967], [-0.016, 1.998, 11.561], [-0.012, 6.012, 11.541], [4.043, 2.031, 11.582], [4.059, 6.03, 11.545], [6.028, 8.033, 12.505], [2.012, 4.04, 12.43], [6.055, 4.024, 12.723], [2.02, -0.014, 12.348], [10.117, -0.088, 15.138], [4.607, 6.551, 15.594], [7.66, 1.423, 15.535], [8.677, 5.454, 15.63], [3.559, 2.428, 15.38], [6.854, 6.476, 18.739], [3.352, 4.842, 18.555], [8.481, 3.054, 18.66], [5.296, 1.819, 18.562], [2.189, 0.097, 18.024]]}}], "notes_on_the_results": {"notes": ["in cells 1 and 2 the two interfaces together are rich in the semiconductor's anions, as the search could choose among a face's endings and add atoms; a real contact with fewer to draw on could have another barrier", "Yb's 4f shell is in the valence; the metal's lattice, and so the strain energy that the interface energy rests on, depends on how that shell is treated", "a thin film of so reactive a metal may not keep the strain whose energy is taken out of the interface energy, and that strain energy is worth about 0.05 J/m², or 3% of the interface energy", "at electron barriers under 0.04 eV the Fermi level is inside r²SCAN's own conduction band, whose electrons may hold the barrier up", "in all of its cells the two crystals have mixed, so the interface isn't abrupt: the barrier there is that of the mixed layer found, and not of the contact's own crystal and face, and the interface energy includes the heat of that reaction, as far as this thin cell and short search let it go", "the search could add or remove atoms at the chemical potentials given, as if from a reservoir, and the interface energy includes what that gained; had the two crystals been their only source, with pure elements left over, the same cells would give −1.14 J/m², or less if those elements reacted in turn", "in cell 1 the thin contact has sheared, changed its structure or lost its order, as most atoms in its middle have left its crystal's sites, and the interface energy includes what that gained", "the learned potential has this contact's own cell up to 9% from r²SCAN's, so its choice of cells is less sure"]}, "run_times": ["structure search with the learned potential PET-MAD, 2 runs (91 to 94 atoms): 575 to 644 s each on 16 vCPUs (AMD EPYC).", "r²SCAN relaxation in our DFT code, 2 runs (91 to 94 atoms): 1,011 to 1,405 s each on 16 vCPUs (AMD EPYC).", "r²SCAN single point in our DFT code, 2 runs (91 to 94 atoms): 614 to 615 s each on 16 vCPUs (AMD EPYC).", "r²SCAN relaxation of the bulk contact, strained and unstrained, in our DFT code, 2 runs (1 atoms): 19 to 26 s each on 4 vCPUs (AMD EPYC)."]}